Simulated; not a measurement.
{"formula": "C20H10Cl2N2", "space_group": "C2/c", "property": "relaxed structure and formation energy", "method": {"name": "r²SCAN+rVV10", "program": "dft", "known_error": "On molecular and organic crystals with hydrogen in our tests, none with a Hubbard U, it put 14 formation energies 0.1 eV per atom below their measured enthalpies, and made volumes 5% too small, on average. Its competing phases and elements may have used any of our builds. Put on one zero, their energies agreed within 0.13 meV per atom in nine of ten, but about one magnetic run in fifty ended in another state."}, "notes": ["The hull is built from a list of measured and predicted phases of these elements, in the same method. Most of those were relaxed by a learned potential and then loosely by DFT, which in a few left the potential's cell as it was.", "The formation energy leaves out zero-point energy, which matters with so much hydrogen.", "The cohesive energy is relative to free atoms, and not to free molecules.", "An organic compound can lie far above the hull and still keep, since its bonds change only over high barriers.", "The groups are judged by their atoms' distances, and leave out bonds to metals.", "A label such as C1 counts that element's sites, in the structure's order.", "The formation energy is relative to graphite, H₂ molecules, N₂ molecules and Cl₂ molecules.", "Our list of phases has no other structure of this formula, so none was compared."], "caution": "Some of these results are doubtful; see the notes after them.", "values": {"formation_energy_eV_per_atom": 0.016, "energy_above_hull_meV_per_atom": 284, "cohesive_energy_eV_per_atom": 5.56, "band_gap_eV": 1.78, "gap_is_direct": true, "least_direct_gap_eV": 1.78, "density_g_per_cm3": 1.61, "volume_Å3_per_atom": 10.58, "magnetic_order": "none", "covalent_groups_of_non_metals_per_formula_unit": {"C20H10Cl2N2": 1}, "dimensions_of_bonding": 0, "is_polar": false, "nearest_neighbours_Å": {"C–H": 1.08, "C–N": 1.32, "C–C": 1.37, "C–Cl": 1.72}, "neighbours": {"C1": "2 C at 1.37 and 1.42 Å (120° apart) and 1 Cl at 1.72 Å", "C2 and C3": "1 N at 1.32 to 1.34 Å and 2 C at 1.41 to 1.45 Å", "C4 and C6": "3 C at 1.40 to 1.46 Å", "C5, C7, C8, C9 and C10": "1 H at 1.08 to 1.09 Å and 2 C at 1.37 to 1.41 Å (C–C–C 119 to 121°)", "H1, H2, H3, H4 and H5": "1 C at 1.08 to 1.09 Å", "N": "2 C at 1.32 and 1.34 Å (118° apart)", "Cl": "1 C at 1.72 Å"}, "lowest_mixture_of_other_formulas": [{"formula": "C", "share_of_atoms": 0.574}, {"formula": "NH4Cl", "space_group": "P-43m", "share_of_atoms": 0.353, "formation_energy_eV_per_atom": -0.706, "structure_is_from": "the Materials Project"}, {"formula": "CH4", "space_group": "I-43m", "share_of_atoms": 0.073, "formation_energy_eV_per_atom": -0.258, "structure_is_from": "the Materials Project"}], "energy_above_that_mixture_meV_per_atom": 284}, "structure": {"cell": {"a": 3.752, "b": 26.011, "c": 14.817, "beta": 95.67}, "sites": [["C", "8f", 0.0621, 0.1892, 0.2062], ["C", "8f", 0.0658, 0.0965, 0.2065], ["C", "8f", 0.0673, 0.0087, 0.2063], ["C", "8f", 0.0691, 0.0868, 0.7056], ["C", "8f", 0.1253, 0.1438, 0.1637], ["C", "8f", 0.1338, 0.0397, 0.6624], ["C", "8f", 0.1438, 0.1324, 0.6606], ["C", "8f", 0.1727, 0.4151, 0.4668], ["C", "8f", 0.2305, 0.3685, 0.424], ["C", "8f", 0.2389, 0.4605, 0.4233], ["H", "8f", 0.073, 0.4163, 0.533], ["H", "8f", 0.1063, 0.1692, 0.6924], ["H", "8f", 0.1761, 0.3324, 0.457], ["H", "8f", 0.1969, 0.4973, 0.4543], ["H", "8f", 0.2202, 0.1436, 0.097], ["N", "8f", 0.1329, 0.0522, 0.1644], ["Cl", "8f", 0.1394, 0.2464, 0.1525]], "relaxed_in": "r²SCAN+rVV10", "before_relaxation": {"source": "a measured one from the Crystallography Open Database", "space_group": "C2/c", "cell": {"a": 3.858, "b": 26.274, "c": 15.115, "beta": 94.88}, "sites": [["C", "8f", 0.0618, 0.187, 0.2068], ["C", "8f", 0.0651, 0.0953, 0.2075], ["C", "8f", 0.0669, 0.0081, 0.207], ["C", "8f", 0.0685, 0.0866, 0.7059], ["C", "8f", 0.1244, 0.1423, 0.1659], ["C", "8f", 0.1338, 0.0402, 0.6636], ["C", "8f", 0.1394, 0.1318, 0.6613], ["C", "8f", 0.1754, 0.4149, 0.4627], ["C", "8f", 0.2358, 0.3691, 0.421], ["C", "8f", 0.2395, 0.4598, 0.4205], ["H", "8f", 0.0922, 0.4152, 0.5187], ["H", "8f", 0.101, 0.1629, 0.688], ["H", "8f", 0.1911, 0.3386, 0.4492], ["H", "8f", 0.1983, 0.4906, 0.4481], ["H", "8f", 0.2072, 0.1427, 0.1099], ["N", "8f", 0.1324, 0.0512, 0.1654], ["Cl", "8f", 0.1356, 0.2438, 0.1541]]}}, "measured": ["Measured at an unlisted temperature: a = 3.858 Å, b = 26.274 Å, c = 15.115 Å and β = 94.88° (Imeri et al., Acta Crystallographica E, 2013; COD 2237264). The relaxed volume is 5.7% smaller. In the measured cell, the relaxed fractional coordinates put every atom but H within 0.08 Å of its measured place, and every H within 0.24 Å. A measured place of H is often rough, above all where it was found with X-rays, which hardly see H and put it too near the atom that it is bonded to."], "notes_on_the_results": {"notes": ["DFT reaches this structure both by itself and after a learned potential has taken the relaxation's first steps. No distortion of lower symmetry was looked for, except any that an order of spins or orbitals brings, so the crystal may be unstable against one.", "Its volume ends 6% smaller than in the measured structure from which it began. The calculation leaves out thermal and zero-point expansion.", "The strongest bonds, judged by their lengths, form separate C₂₀H₁₀N₂Cl₂ groups, and the shortest contact between those is H–H at 2.10 Å. Between atoms other than H it is C–N at 3.36 Å.", "No moments survive from a start with parallel spins.", "The band gap is direct, at the zone-boundary point k = (0.5, 0.5, 0). The valence bands are as high at the zone-boundary point k = (0, 1, 0), to within 0.01 eV. Here k is in the reciprocal axes of the conventional cell.", "In our tests on crystals of molecules, so narrow a gap in r²SCAN+rVV10 was typically 25 to 40% narrower than HSE06's, which may itself be too narrow."]}, "run_times": {"relaxation_and_ground_state": ["The learned potential PET-MAD, first guess at the structure, which DFT may not use (68 atoms): 35 s on 4 vCPUs (AMD EPYC).", "r²SCAN+rVV10 single point, 2 runs (68 atoms, 15 k-points, spin-polarised): 18 s each on 16 vCPUs (AMD EPYC).", "r²SCAN+rVV10 relaxation, 5 runs (68 atoms): from 16 s (15 k-points, 2 steps) to 25 s (80 k-points, 2 steps) on 16 vCPUs, summing to 1.7 min.", "r²SCAN+rVV10 single point with band energies, 3 runs (68 atoms, 15 k-points): from 14 s (bands at 40 k-points) to 71 s (bands at 61 k-points) on 16 vCPUs, summing to 1.9 min.", "Together these used 68 vCPU-minutes."]}}